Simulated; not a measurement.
{"formula": "WGe2", "space_group": "I4/mmm", "property": "core-level shift in X-ray photoemission", "of": {"line": "W 4f", "reference": "tungsten, in space group 229"}, "method": {"name": "r²SCAN without spin–orbit coupling, with a core electron lifted to the Fermi level on one atom in a supercell of 27 atoms, and the valence electrons relaxed (ΔSCF). Our own script subtracts the reference crystal's result", "program": "VASP 6.6.1", "known_error": "In our tests on 43 lines of metals it missed the measured shifts by 0.3 eV on average, and Pd's and Pt's in intermetallics were about 0.6 too high."}, "notes": ["A positive shift is a higher binding energy than the reference's. The initial-state part is from the level's depth in the ground state, and the screening part is positive where the hole is screened less well than in the reference. Satellites, vibrations and surfaces are left out.", "The level's depth is from the crystal's own cell, and the screening part from two runs of the supercell with the same settings, with the hole and without. There the hole's atom is a species of its own, and the others may have softer PAW files.", "The reference was calculated at its measured structure.", "The remaining notes are on the crystal's structure and ground state.", "The measured crystal that matches it was made under high pressure, and may be only metastable at normal pressure.", "A real form can lie above another if it is made at high pressure or temperature. DFT can also misrank two forms, as r²SCAN puts rutile above anatase, and hcp Co above bcc."], "caution": "The crystal's structure or ground state is in some doubt; see the notes after the results.", "structure": {"cell": {"a": 3.323, "c": 8.179}, "sites": [["W", "2a", 0, 0, 0], ["Ge", "4e", 0, 0, 0.3377]], "relaxed_in": "r²SCAN", "starting_structure": "a calculated one from the Materials Project"}, "values": {"binding_energy_from_the_fermi_level_eV": 31.33, "binding_energy_shift_eV": -0.07, "initial_state_part_eV": 0.05, "screening_part_eV": -0.12, "counted_from": "the Fermi level", "reference_counted_from": "the Fermi level"}, "ground_state": {"method": "r²SCAN", "program": "our DFT code", "energy_above_hull_meV_per_atom": 127, "magnetic_order": "none"}, "notes_on_the_results": {"notes": ["The remaining notes are on the crystal's structure and ground state.", "Another structure of this formula, one from the Materials Project in space group Pnma, lies 58 meV per atom below the crystal."]}, "run_times": {"this_property": ["VASP, r²SCAN ground state with its core levels, 2 runs: 26 s (1 atom, 24×24×24 k-mesh) and 49 s (3 atoms, 4,608 k-points) on 16 vCPUs (AMD EPYC).", "VASP, r²SCAN ΔSCF core-level binding energy from a ground state and a core-hole run, 2 runs (27 atoms, 4×4×4 k-mesh): 2.5 to 5.2 min each on 16 vCPUs.", "Together these used 2.4 vCPU-hours.", "Its runs, timed or not, include those on its reference."]}}